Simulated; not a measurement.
{"formula": "BaV2O5(SeO3)", "space_group": "Pnma", "property": "relaxed structure and ground state", "method": {"name": "rVV10", "program": "VASP 6.6.1", "in_general": "The crystal is relaxed with density functional theory in VASP, a plane-wave PAW code, using rVV10, a nonlocal van der Waals functional, with spin. DFT starts from a learned potential's guess (PET-MAD or PET-OMat) where that lies near the starting structure, and from the starting structure too where the guess goes far. A few collinear magnetic orders are tried wherever a moment survives, and the relaxation keeps the starting symmetry unless such an order lowers it. All this is at 0 K, for perfectly ordered crystals, without zero-point energy, spin–orbit coupling or a Hubbard U. VASP gives the energies, forces and stresses, and our own optimiser moves the atoms and the cell, with the stress corrected for the finite cutoff."}, "values": {"volume_Å3_per_atom": 14.29, "density_g_per_cm3": 4.32, "formation_energy_eV_per_atom": -2.307, "band_gap_eV": 1.76, "least_direct_gap_eV": 1.82, "magnetic_order": "none"}, "structure": {"cell": {"a": 13.94, "b": 5.445, "c": 9.037}, "sites": [["Ba", "4c", 0.0782, 0.25, 0.1929], ["V", "4c", 0.2861, 0.25, 0.4379], ["V", "4c", 0.3433, 0.25, 0.0249], ["Se", "4c", 0.1009, 0.25, 0.7745], ["O", "4c", 0.2775, 0.25, 0.1826], ["O", "4c", 0.3015, 0.25, 0.6149], ["O", "4c", 0.4575, 0.25, 0.0753], ["O", "4c", 0.4805, 0.25, 0.7412], ["O", "8d", 0.1103, 0.0016, 0.9052], ["O", "8d", 0.1906, 0.0139, 0.4169]], "relaxed_in": "rVV10", "starting_structure": "a measured one from the Crystallography Open Database", "before_relaxation": {"space_group": "Pnma", "cell": {"a": 13.929, "b": 5.379, "c": 8.985}, "sites": [["Ba", "4c", 0.0768, 0.25, 0.1924], ["V", "4c", 0.2851, 0.25, 0.4332], ["V", "4c", 0.3419, 0.25, 0.0232], ["Se", "4c", 0.1009, 0.25, 0.779], ["O", "4c", 0.2772, 0.25, 0.18], ["O", "4c", 0.3011, 0.25, 0.6082], ["O", "4c", 0.4542, 0.25, 0.073], ["O", "4c", 0.4826, 0.25, 0.74], ["O", "8d", 0.1099, 0.0047, 0.9034], ["O", "8d", 0.1913, 0.0127, 0.4135]]}}, "measured": ["Measured at an unlisted temperature: a = 13.929 Å, b = 5.379 Å and c = 8.985 Å (Yeon et al., Inorganic Chemistry, 2011; COD 4327889). The relaxed volume is 1.9% larger. In the measured cell, the relaxed fractional coordinates put every atom within 0.06 Å of its measured place."], "notes_on_the_results": {"notes": ["Relaxed BaV₂O₅(SeO₃): space group Pnma, 48 atoms in the primitive cell, 14.29 Å³ per atom, 4.32 g/cm³", "Neighbours: Ba has 12 O at 2.69 to 3.27 Å. V1 has 6 O (1 at 1.61, 4 at 1.86 to 2.01 and 1 at 2.31 Å) [VO₆ octahedron, uneven bonds, angles 82 to 101°]. V2 has 4 O (1 at 1.66, 1 at 1.69 and 2 at 1.80 Å) [VO₄ tetrahedron, angles 106 to 114°]. Se has 3 O (1 at 1.68 and 2 at 1.80 Å) [SeO₃ trigonal pyramid]. O1 has 2 V at 1.69 and 2.31 Å (144° apart) and 1 Ba at 2.78 Å. O2 has 1 V at 1.61 Å and 2 Ba at 3.27 Å. O3 has 1 V at 1.66 Å and 1 Ba at 2.69 Å. O4 has 1 Se at 1.68 Å and 2 Ba at 2.88 Å. O5 has 1 Se at 1.80 Å, 1 V at 2.01 Å (Se–O–V 131°) and 2 Ba at 2.96 and 3.09 Å. O6 has 2 V at 1.80 and 1.86 Å (133° apart) and 1 Ba at 2.86 Å. The shortest V–V distance is 3.36 Å and Ba–V 3.65 Å.", "DFT ends in this structure both from the starting structure and from a learned potential's guess.", "Formation energy: −2.307 eV per atom, from bcc Ba (space group Im-3m), bcc V (space group Im-3m), trigonal Se (space group P3_121) and O₂ molecules.", "Magnetism: no moments survive from a start with parallel spins.", "Band gap (rVV10): 1.76 eV, indirect, from the zone-boundary point k = (0, 0.5, 0.5) to Γ. The least direct gap is 1.82 eV, at Γ. Here k is in the reciprocal axes of the conventional cell."]}, "run_times": {"this_calculation": ["The learned potential PET-OMat, first guess at the structure, which DFT may not use (48 atoms): 17 s on 4 vCPUs (AMD EPYC).", "VASP, rVV10 single point, 3 runs (48 atoms): from 8.2 min (8 k-points, spin-polarised, light settings) to 11 min (36 k-points) on 32 vCPUs (AMD EPYC), summing to 29 min.", "The learned potential PET-OMat, finite-difference Hessian to precondition DFT's relaxation, 2 runs (48 atoms): 11 to 12 s each on 4 vCPUs (Intel Xeon).", "VASP, rVV10 relaxation, 2 runs (48 atoms): 15 min (6 k-points, 5 steps) and 21 min (8 k-points, 7 steps) on 32 vCPUs (AMD EPYC).", "VASP, rVV10 single point with band energies (48 atoms, 16 k-points, bands at 57 k-points): 29 min on 32 vCPUs (Intel Xeon).", "Together these used 50 vCPU-hours."]}}